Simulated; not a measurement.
{"formula": "ScGaS2", "space_group": "P6_3/mmc", "property": "Bader charges", "method": {"name": "r²SCAN, with Bader's analysis of the density", "program": "our DFT code", "known_error": "In our tests on over 100 crystals, our DFT code's and VASP's mean charges of an element differed by 0.01 e in the median, and by about 0.3 e at most, in perchlorates, where our DFT code's match a calculation with all the electrons."}, "notes": ["A Bader charge is not an oxidation state: in a salt it's usually smaller, and in an alloy it also counts how the atoms share the space.", "Our own script averages the atoms' charges, and gives any maximum of the density on a bond between two like atoms of a non-metal or metalloid to those atoms."], "structure": {"cell": {"a": 3.716, "c": 14.054}, "sites": [["Sc", "2a", 0, 0, 0], ["Ga", "2c", "1/3", "2/3", 0.25], ["S", "4f", "1/3", "2/3", 0.6034]], "relaxed_in": "r²SCAN", "starting_structure": "a calculated one from the Alexandria database"}, "values": {"mean_charges_e": {"Sc": 1.85, "Ga": 0.66, "S": -1.26}, "mean_basin_volumes_Å3": {"Sc": 10.1, "Ga": 20.9, "S": 26.5}}, "ground_state": {"method": "r²SCAN", "program": "our DFT code", "energy_above_hull_meV_per_atom": 162, "magnetic_order": "none"}, "notes_on_the_results": {"notes": ["The remaining notes are on the crystal's structure and ground state.", "At its size, the gap in r²SCAN is typically 20 to 40% too narrow, by our tests, and can be under half the real one."]}, "run_times": {"this_property": ["Our DFT code, r²SCAN single point with Bader charges (8 atoms, 300 k-points): 9 s on 4 vCPUs (AMD EPYC)."]}}